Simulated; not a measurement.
{"formula": "C7H7N3O", "space_group": "P2_1/c", "property": "orbital make-up of the electronic states", "method": {"name": "r²SCAN+rVV10, with Löwdin's projections of the states", "program": "our DFT code", "known_error": "In our tests on 61 crystals, our DFT code and VASP agreed within 0.05 eV on a centre and 1 point on a share nine times in ten, but another choice of orbitals often changes a share by 10 to 60% of itself, and typically moves a centre by 0.1 eV, or by 0.3 for an early metal's d and 0.7 for a metal's p."}, "notes": ["Our DFT code projects the states on free atoms' orbitals, made orthogonal by Löwdin's method, and our own script averages over energy, so counts and shares are approximate.", "A shell's centre is the mean energy of the middle 80% of its filled states, over all its element's atoms, and its marks are the means around their 10% and 90% points. Its count includes its share of the bonds, so a formally empty shell has one too.", "What a shell has below the lowest energy that is counted, as in the 2s bands of N, O and F, is left out, so its count can be short.", "Energies are from the valence-band top, and states are counted down to −12 eV. A shell may have gaps between its marks, so its centre is a mean and needn't be a level. Weight in a distant band can pull a mark far out, and the centre too.", "The shares of the highest filled and the lowest empty state are means over any states that are degenerate with them. Those within 0.3 eV can differ, since a flatter band nearby can outweigh that state.", "The rest of the states lies in shells that aren't named, such as most elements' outer s, or in no orbital, as between the atoms.", "The remaining notes are on the crystal's structure and ground state.", "In a crystal of molecules, the gap in r²SCAN+rVV10 was typically 35 to 45% narrower than by G₀W₀ in our tests."], "values": {"filled_shells": {"C 2p": {"electrons_per_atom": 2.8, "centre_eV": -4.79, "lower_mark_eV": -9.4, "upper_mark_eV": -0.7}, "H 1s": {"electrons_per_atom": 0.6, "centre_eV": -5.55, "lower_mark_eV": -9.4, "upper_mark_eV": -2.6}, "O 2p": {"electrons_per_atom": 4.7, "centre_eV": -3.47, "lower_mark_eV": -8.0, "upper_mark_eV": -1.1}, "N 2p": {"electrons_per_atom": 3.1, "centre_eV": -4.36, "lower_mark_eV": -9.6, "upper_mark_eV": -0.9}}, "shares_within_0.3_eV_of_the_valence_band_top_percent": {"C 2p": 72, "N 2p": 23, "O 2p": 4, "the rest": 1}, "shares_within_0.3_eV_of_the_conduction_band_bottom_percent": {"N 2p": 49, "C 2p": 46, "H 1s": 1, "O 2p": 1, "the rest": 4}, "shares_of_the_highest_filled_state_percent": {"C 2p": 72, "N 2p": 20, "O 2p": 7, "the rest": 1}, "shares_of_the_lowest_empty_state_percent": {"N 2p": 48, "C 2p": 46, "H 1s": 1, "O 2p": 1, "the rest": 4}}, "structure": {"cell": {"a": 7.197, "b": 9.855, "c": 9.073, "beta": 94.06}, "sites": [["C", "4e", 0.0833, 0.0246, 0.176], ["C", "4e", 0.214, 0.5099, 0.9415], ["C", "4e", 0.2305, 0.6494, 0.963], ["C", "4e", 0.2733, 0.085, 0.5504], ["C", "4e", 0.3111, 0.6906, 0.0984], ["C", "4e", 0.3547, 0.042, 0.687], ["C", "4e", 0.3727, 0.5963, 0.2084], ["H", "4e", 0.0269, 0.5944, 0.3631], ["H", "4e", 0.0249, 0.5771, 0.6844], ["H", "4e", 0.1832, 0.7212, 0.8782], ["H", "4e", 0.249, 0.1164, 0.0517], ["H", "4e", 0.3272, 0.7015, 0.6193], ["H", "4e", 0.4007, 0.1138, 0.7721], ["H", "4e", 0.4367, 0.6332, 0.3125], ["O", "4e", 0.2297, 0.0215, 0.084], ["N", "4e", 0.1448, 0.0673, 0.326], ["N", "4e", 0.1613, 0.1995, 0.3594], ["N", "4e", 0.2371, 0.2121, 0.493]], "relaxed_in": "r²SCAN+rVV10", "starting_structure": "a measured one from the Crystallography Open Database"}, "ground_state": {"method": "r²SCAN+rVV10", "program": "our DFT code", "energy_above_hull_meV_per_atom": 264, "magnetic_order": "none"}, "notes_on_the_results": {"notes": ["The remaining notes are on the crystal's structure and ground state.", "Its volume ends 8% smaller than in the measured structure from which it began. The calculation leaves out thermal and zero-point expansion."]}, "run_times": {"this_property": ["Our DFT code, r²SCAN+rVV10 single point with density of states (72 atoms, 36 k-points, 288-point k-mesh for the density of states): 96 s on 16 vCPUs (AMD EPYC)."]}}